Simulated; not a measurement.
{"formula": "AgGeSbO5", "space_group": "C2/c", "property": "point defect", "of": {"defect": "Ag on Sb's site"}, "method": {"name": "r²SCAN supercell at one k-point, searched from several starting structures in PBEsol, corrected for its size, and set against HSE06's band edges", "program": "VASP 6.6.1, with our DFT code for the band edges and the permittivity, our DFT code for the search for higher spins, and pydefect 0.10.1 for the correction"}, "notes": ["Charges from 0 to −4 were calculated, in a supercell of 80 atoms whose images lie 10.3 Å apart. There, at one mean-value k-point, away from Γ, VASP relaxed 17 defect structures with PBEsol, and then, with r²SCAN, the best at each charge that the defect held. A relaxation stops, often at its first step in the second functional, once it is predicted to gain under 4 meV more in the first or 8 meV in the second, and that gain is counted. One that runs out of steps may have up to 50 meV left. The size correction (after Kumagai and Oba) uses a static permittivity of 9.2 to 12.0 by axis.", "O₂ is taken as no richer than at 1000 K and 1 bar, and all else is at 0 K.", "The remaining notes are on the crystal's structure and ground state.", "r²SCAN puts Cu's and Ag's filled d levels too high, so such a compound's gap is typically 0.8 to 1.5 eV too narrow, and can close."], "caution": "Some of these results are doubtful; see the notes after them.", "structure": {"cell": {"a": 6.84, "b": 8.999, "c": 7.301, "beta": 115.1}, "sites": [["Ag", "4e", 0, 0.3361, 0.25], ["Ge", "4e", 0, 0.6876, 0.25], ["Sb", "4a", 0, 0, 0], ["O", "4e", 0, 0.0754, 0.25], ["O", "8f", 0.1061, 0.2003, 0.6164], ["O", "8f", 0.1964, 0.4319, 0.9195]], "relaxed_in": "r²SCAN", "starting_structure": "a calculated one from the Alexandria database"}, "values": {"host_band_gap_eV": 2.1, "stable_charges": null, "transition_levels": [{"charges": "0/-1", "above_valence_band_eV": null, "below_conduction_band_eV": null}, {"charges": "-1/-2", "above_valence_band_eV": null, "below_conduction_band_eV": null}], "formation_energy_with_fermi_level_at_valence_band_top_eV": {"0": null, "-1": null, "-2": null, "-3": 9.91}, "formation_energy_with_fermi_level_in_mid_gap_eV": null, "growth_for_these_energies": {"favours_the_defect": "most", "chemical_potentials_from_elements_at_0_K_eV": {"Ag": 0.0, "Sb": -2.45}, "in_equilibrium_with": ["the phases into which the crystal would decompose, in its place", "elemental Ag", "O₂ gas at 1000 K and 1 bar", "solid AgSbO₃ from the Materials Project"]}, "opposite_growth": {"chemical_potentials_from_elements_at_0_K_eV": {"Ag": 0.0, "Sb": -1.98}, "in_equilibrium_with": ["the phases into which the crystal would decompose, in its place", "elemental Ag", "solid AgSbO₃ from the Materials Project", "solid SbO₂ from the Materials Project"], "adds_to_formation_energy_eV": 0.47}, "unpaired_electrons": {"0": null, "-1": 1, "-2": null}}, "ground_state": {"method": "r²SCAN", "program": "our DFT code", "energy_above_hull_meV_per_atom": 17, "magnetic_order": "none"}, "notes_on_the_results": {"notes": ["Aligned by the mean electrostatic potential, HSE06's valence-band top lies 0.96 eV below r²SCAN's, and its conduction-band bottom 0.36 eV above r²SCAN's, whose gap is 0.79 eV with the supercell's settings. These values leave out spin–orbit coupling, which narrows the ground state's gap by 0.05 eV. Unless it is said below, a deep level stays put while those edges move, so its depth changes by that edge's shift.", "At a charge of −2, it has 4 O at 2.00 to 2.07 Å, where Sb had 6 O at 1.95 to 2.00 Å (of which 2 O are now 2.45 Å away). At a charge of −1, with one unpaired electron and 89% of the atoms' spin on three Ag and four O, it has 6 O at 2.01 to 2.31 Å, where Sb had 6 O at 1.95 to 2.00 Å. At a charge of 0, with two unpaired electrons and 58% of the atoms' spin on two Ag and two O, it has 6 O at 2.01 to 2.31 Å, where Sb had 6 O at 1.95 to 2.00 Å.", "These energies put the crystal 17 meV per atom above its competing phases of other formulas, which is within the functional's error, so it is taken as level with them, which narrows the chemical potentials' range or fixes them.", "Where a closed shell's last filled and first empty orbitals lay close in energy and were at least partly localised, our DFT code relaxed it in r²SCAN both without spin and as a triplet. For the charge of 0, where they lay 0.22 eV apart, the triplet was then relaxed in VASP too, and there it lies 0.02 eV lower than the closed shell, and so takes its place. So the spin at 0 is unsure in r²SCAN. The same test on that triplet gave a quintet, which lies 0.23 eV higher than the triplet. For the charge of −2, where they lay 0.61 eV apart, the triplet lies 0.18 eV higher than the closed shell. So the spin at −2 is unsure in r²SCAN. No state with opposed spins and no net moment was sought.", "The following capture's numbers are only for information, and aren't settled, since the energy of one of its two charges isn't. At a charge of −1 the defect can capture a hole from the valence-band top, which frees 1.22 eV. The energy that the atoms then give to phonons is uncertain, since before they move the captured carrier may lie partly in a band, so it isn't given, and nor is what follows from it. Any error in HSE06's gap passes into these energies. Transitions within Ag's own d or f shells weren't calculated. The hole is taken from its band's edge, though by this method it first traps itself in this crystal, by 0.65 eV, which would lower the zero-phonon line by as much.", "Where Ag has a partly filled d or f shell, its levels are less sure, since r²SCAN misplaces such a shell. No run was made at a positive charge, since the search stops where PBEsol shows no level of the defect's own for more holes, so such a state isn't ruled out. Not every starting structure settled in the search for a distortion that traps a hole at a charge of −2, so a lower state at a charge of −1 may have been missed.", "This method gives each carrier all of its band edge's move from r²SCAN to HSE06, or none of it, though a carrier may really take a part. Carriers that several atoms near the defect share are given none, which may leave the calculated state too low at a charge of 0, −1 and −2. So the energy at a charge of 0, −1 or −2 turns on that, and isn't settled. That leaves the list of stable charges, the formation energy in mid-gap and the levels (0/−1) and (−1/−2) unsettled.", "These further numbers aren't settled. At a charge of −1 the search for a trapped hole found one that is bound by 1.46 eV, but its level reached the gap's other edge, where this method can't follow it. The distortion that traps the hole costs 0.37 eV, so that its light would peak at 0.28 eV.", "These numbers aren't settled, and are only for information. The charges that came out stable are 0, −1 and −2. With the Fermi level at the valence-band top, the formation energy came out at 4.41 eV at a charge of 0, 5.62 eV at −1 and 7.31 eV at −2. Counted from the valence-band top, the runs put the level (0/−1) at 1.22 eV and the level (−1/−2) at 1.68 eV. In mid-gap the formation energy came out at 4.41 eV.", "With the Fermi level at the valence-band top, the formation energy is 13.59 eV at a charge of −4. By these runs that charge is never stable, and in a larger cell the defect may not keep it.", "The size correction reaches 1.9 eV, so the energy at a charge of −3 is less sure. Each charge's spin was chosen at a k-point that splits degenerate levels, and in PBEsol unless another came close there or a triplet was run as above, so a higher one may be the true one. Only the nearest neighbours are listed, so longer bonds may be left out."], "on_the_method": {"known_error": "This sort of defect wasn't checked systematically, but donors' levels deeper than 0.1 eV were 0.4 eV from measured ones on average, and anion vacancies' 0.6 eV; formation energies were 0.5 eV off for Schottky and Frenkel pairs, nearly all in halides, and a like calculation of neutral oxygen vacancies was 0.8 eV off."}}, "run_times": {"this_property": ["Our DFT code, r²SCAN single point (16 atoms, 48 k-points): 9 s on 4 vCPUs (Intel Xeon).", "Our DFT code, HSE06 single point with band energies (16 atoms, 84 k-points, bands at 2 k-points): 87 s on 16 vCPUs (AMD EPYC).", "Our DFT code, r²SCAN single point with band energies (16 atoms, 100 k-points, bands at 4 k-points): 13 s on 4 vCPUs (Intel Xeon).", "Our DFT code, r²SCAN DFPT Γ-point phonons, permittivity and Born charges with their ground state (16 atoms, 120 k-points, further k-points of its own for the field's response): 1.9 min on 16 vCPUs (AMD EPYC).", "pydefect, finite-size charge corrections, 32 runs: 2 to 4 s each on 4 vCPUs, summing to 74 s.", "Our DFT code, r²SCAN relaxation of a supercell's atoms, to compare its spins, 6 runs (80 atoms, 1 k-point): from 1.9 min (3 steps) to 12 min (spin-polarised, 6 steps) on 4 vCPUs (Intel Xeon), summing to 37 min.", "Its runs, timed or not, include those on the perfect crystal, and any on an element, but not those behind its hull of competing phases."]}}